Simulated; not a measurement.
{"formula": "USn2Cl8", "space_group": "C2/m", "property": "band gap", "method": {"name": "HSE06, without phonons or spin–orbit coupling", "program": "dft", "known_error": "We have no test on such magnets, and in our tests on four magnetic dioxides of actinides HSE06 missed the measured gap by 0.3 eV on average."}, "notes": ["Whether the gap is direct is judged in the zone of the magnetic cell, which is twice as large as the crystal's primitive cell and folds its bands.", "Spin–orbit coupling, which is left out, splits a partly filled f shell, and may change this gap markedly.", "The remaining notes are on the crystal's structure and ground state.", "A partly filled 5f shell has several states in r²SCAN, and a calculation can end in one that is up to 0.1 eV per atom above the lowest, with another gap and another ranking of the magnetic orders. In our tests against measurement, r²SCAN bound uranium's fluorides and chlorides too strongly, by 0.06 to 0.24 eV per atom, and most at its highest valences.", "The ground state's moments on uranium are the spins alone, without the orbital moments that spin–orbit coupling brings. The real moments on uranium, and their order, may be quite different, or they may vanish.", "r²SCAN puts the filled 5f levels of uranium too high and the empty ones too low, so the real gap may be much wider than r²SCAN's, as it was by 1.5 to 2 eV in our tests of three dioxides.", "r²SCAN+rVV10 can choose the wrong magnetic order, or give one to a crystal that really has none."], "caution": "Some of these results are doubtful; see the notes after them.", "structure": {"cell": {"a": 12.224, "b": 9.285, "c": 6.188, "beta": 108.64}, "sites": [["U", "2a", 0, 0, 0], ["Sn", "4i", 0.3586, 0, 0.7193], ["Cl", "4i", 0.1251, 0, 0.7328], ["Cl", "4i", 0.4062, 0, 0.1574], ["Cl", "8j", 0.1429, 0.1982, 0.2421]], "relaxed_in": "r²SCAN+rVV10", "starting_structure": "a calculated one from the Alexandria database"}, "values": {"band_gap_eV": 2.92, "gap_type": "indirect, but nearly direct", "least_direct_gap_eV": 2.93, "band_gap_with_spin_orbit_eV": null}, "ground_state": {"method": "r²SCAN+rVV10", "program": "dft", "energy_above_hull_meV_per_atom": 42, "band_gap_eV": 0.99, "band_gap_with_spin_orbit_eV": 0.89, "magnetic_order": "antiferromagnetic"}, "notes_on_the_results": {"notes": ["HSE06's state is the lower of two that were found with the d or f orbitals filled differently, by 5 meV per atom.", "HSE06 with spin–orbit coupling isn't set up here for magnets. The change that the coupling makes in r²SCAN+rVV10 would leave a gap of 2.82 eV, but what it does to this partly filled shell there needn't hold in HSE06."]}, "run_times": {"this_property": ["HSE06 single point with band energies, 2 runs (22 atoms, 16 k-points, bands at 5 k-points, spin-polarised): 11 to 32 min each on 32 vCPUs (Intel Xeon).", "PBEsol+U single point, 2 runs (22 atoms, 4 k-points, spin-polarised): 12 to 25 s each on 4 vCPUs.", "PBEsol+U search for the lowest filling of the orbitals (22 atoms, 4 k-points, spin-polarised, light settings): 6.5 min on 4 vCPUs (Intel Xeon).", "Together these used 23 vCPU-hours."]}}